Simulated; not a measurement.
{"formula": "HoAu2", "space_group": "I4/mmm", "property": "relaxed structure and ground state", "method": {"name": "PBE+D3", "program": "our DFT code", "in_general": "The crystal is relaxed with density functional theory in our DFT code, a plane-wave PAW code, using PBE+D3, with spin. That is PBE, a GGA functional, with the D3(BJ) correction for dispersion forces. DFT starts from a learned potential's guess (PET-MAD or PET-OMat) where that lies near the starting structure, and from the starting structure too where the guess goes far. A few collinear magnetic orders are tried wherever a moment survives, and the relaxation keeps the starting symmetry unless such an order lowers it. All this is at 0 K, for perfectly ordered crystals, without zero-point energy, spin–orbit coupling or a Hubbard U.", "caveats": ["Holding 4f in the core can leave false steps in formation energy against La and Lu, which keep it in the valence. We haven't measured them in PBE+D3. A frozen 4f shell overstates the lanthanides' contraction. In our r²SCAN tests against measured cells, insulators' volumes were typically 2% too large with Pr or Nd and 1 to 2% too small with Dy to Tm, against 0.5% too large with Y, La or Lu.", "Our PAW files hold the 4f electrons of Ho in the core, as those of a trivalent ion, so its 4f moments and levels are left out unless a method treats that shell by name."]}, "notes": ["Ho is calculated as trivalent, with its 4f electrons held in the core, so their moment and levels are left out. Its PAW file is pslibrary's, regenerated by Quantum ESPRESSO 7.5's atomic code with an added f projector that was set by agreement with VASP.", "Holding 4f in the core can leave false steps in formation energy against La and Lu, which keep it in the valence. We haven't measured them in PBE+D3. A frozen 4f shell overstates the lanthanides' contraction. In our r²SCAN tests against measured cells, insulators' volumes were typically 2% too large with Pr or Nd and 1 to 2% too small with Dy to Tm, against 0.5% too large with Y, La or Lu."], "values": {"volume_Å3_per_atom": 20.12, "density_g_per_cm3": 15.37, "formation_energy_eV_per_atom": -0.887, "band_gap_eV": 0.0, "magnetic_order_without_4f_moments": "none"}, "structure": {"cell": {"a": 3.673, "c": 8.95}, "sites": [["Ho", "2a", 0, 0, 0], ["Au", "4e", 0, 0, 0.3347]], "relaxed_in": "PBE+D3", "starting_structure": "a measured one from the Crystallography Open Database", "before_relaxation": {"space_group": "I4/mmm", "cell": {"a": 3.677, "c": 8.94}, "sites": [["Ho", "2a", 0, 0, 0], ["Au", "4e", 0, 0, 0.333]]}}, "measured": ["Measured at an unlisted temperature: a = 3.677 Å and c = 8.940 Å (Atoji, The Journal of Chemical Physics, 1972; COD 1510419). The relaxed volume is 0.1% smaller. In the measured cell, the relaxed fractional coordinates put every atom within 0.02 Å of its measured place."], "notes_on_the_results": {"notes": ["Relaxed HoAu₂: space group I4/mmm, 3 atoms in the primitive cell, 20.12 Å³ per atom, 15.37 g/cm³", "Neighbours: Ho has 10 Au (8 at 2.99 and 2 at 3.00 Å) and 4 Ho at 3.67 Å. Au has 5 Au (1 at 2.96 and 4 at 3.01 Å) and 5 Ho (4 at 2.99 and 1 at 3.00 Å).", "Formation energy: −0.887 eV per atom, from hcp Ho (space group P6_3/mmc) and fcc Au (space group Fm-3m).", "Magnetism: no moments. No lower state came from starting with parallel spins. Ho's 4f moment is left out, since its 4f electrons are held in the core.", "Band gap (PBE+D3): none, so it is a metal. The density of states at the Fermi level, averaged over about 0.1 eV, is 0.35 per eV per atom."]}, "run_times": {"this_calculation": ["Our DFT code, PBE+D3 single point, 4 runs (3 atoms): from 1 s (512 k-points, light settings) to 3 s (512 k-points, spin-polarised, light settings) on 4 vCPUs (AMD EPYC), summing to 8 s.", "Our DFT code, PBE+D3 relaxation, 2 runs (3 atoms): 6 s (600 k-points, 5 steps) and 17 s (3,888 k-points, 4 steps) on 4 vCPUs (AMD EPYC).", "Our DFT code, PBE+D3 single point with band energies (3 atoms, 864 k-points, bands at 336 k-points): 4 s on 4 vCPUs (AMD EPYC).", "s-dftd3, D3 dispersion energies at several volumes (3 atoms): 1 s on 4 vCPUs (AMD EPYC).", "Together these used 2.4 vCPU-minutes."]}}